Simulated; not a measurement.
{"formula": "SrCu5Ga2", "space_group": "Immm", "property": "optical response and colour of a metal", "method": {"name": "r²SCAN", "program": "dft", "known_error": "In our tests on 21 metals, its reflectance near 633 nm missed the measured one by 4 percentage points in the median, but by 19 to 28 in copper, TiN and AuAl₂, and in an earlier test by 38 in VN."}, "notes": ["The spectrum is that of independent particles, without local fields or spin–orbit coupling. The free electrons' damping isn't calculated, but taken as 0.1 eV. The transitions between bands are smeared by 0.1 eV, and their lifetimes, which would smooth peaks and dips, are left out.", "A reflectance is a flat surface's at normal incidence, and the colour is that of its mirror reflection in daylight. They and ε are means over polarisations. The film is free-standing and has that mean ε, and the sunlight is AM1.5G. The sphere is far smaller than the wavelength, and a value for a range is a mean over photon energy.", "r²SCAN puts the filled d bands of Cu too high, so any transitions from them begin too low, in a true metal by some tenths of an eV.", "The lowest plasmon is taken as the first energy at which ε₁ rises through zero with an ε₂ under 2, or under 5 if that zero is sharp. The strongest peak of energy loss can lie far higher. Over 8 eV ε₁ often grazes zero, so the plasmon can be many eV wide, and another zero could have counted. Its energy hasn't been tested against measurement."], "values": {"unscreened_plasma_energy_of_free_electrons_eV": 5.68, "least_unscreened_plasma_energy_over_polarisations_eV": 4.78, "polarisation_of_plasmon_and_onset": "along a", "lowest_plasmon_eV": 12.91, "interband_onset_eV": null, "reflectance_percent": {"450 nm": 58, "550 nm": 75, "633 nm": 83, "650 nm": 83}, "permittivity_at_633_nm": {"ε1": -19, "ε2": 9.0}, "interband_ε2": {"0.5 eV": 90, "0.75 eV": 48, "1 eV": 42, "1.25 eV": 35, "1.5 eV": 24, "2 eV": 7.7, "3 eV": 6.3, "5 eV": 6.0}, "plasmonic_quality_−ε1/ε2_at_633_nm": 2.1, "colour_CIELAB": {"L*": 89, "a*": 1, "b*": 15, "C*": 15}, "sunlight_absorbed_by_an_opaque_piece_percent": 25, "daylight_through_a_10_nm_film_percent": 41, "width_of_hyperbolic_range_eV": 0.0, "absorption_of_a_small_sphere_in_water_um2_per_um3": {"400 to 700 nm": 27, "700 to 1350 nm": 2.7}, "mean_interband_ε2_from_800_to_2500_nm": 43}, "structure": {"cell": {"a": 3.934, "b": 6.747, "c": 9.783}, "sites": [["Sr", "2a", 0, 0, 0], ["Cu", "2d", 0.5, 0, 0.5], ["Cu", "8l", 0, 0.1784, 0.3663], ["Ga", "4j", 0.5, 0, 0.2537]], "relaxed_in": "r²SCAN", "starting_structure": "a calculated one from the Alexandria database"}, "ground_state": {"method": "r²SCAN", "program": "dft", "energy_above_hull_meV_per_atom": 128, "magnetic_order": "none"}, "notes_on_the_results": {"notes": ["The free electrons' plasma energy is 5.68 eV (6.4 along a, 5.7 along b and 4.8 along c). The plasmon is given for light polarised along a, where the crystal conducts best. With the transitions between bands, the lowest plasmon lies at 12.91 eV, where that polarisation's ε₁ rises through zero and ε₂, with the free electrons' part, is 0.93.", "Up to 8 eV, the mean ε₂ of the transitions between bands has a local peak of 6.0 at 5.0 eV. For light polarised along a, the ε₂ of the transitions between bands is already over 1 at 0.3 eV, the lowest energy that is looked at, so no onset is given. A clear window, in which it stays under 1 just above the plasmon, is looked for only where the plasmon lies under 5 eV.", "At 633 nm, depending on the polarisation, it reflects 84% along a, 86% along b and 80% along c, a contrast of 6 points.", "The absorption of a small sphere of it in water has no strong, clear peak between 0.5 and 5 eV, but rises to 78 μm² per μm³ by 5 eV. The sphere's plasmon needs ε₁ near −3.5 and a small ε₂."]}, "run_times": {"this_property": ["r²SCAN single point with independent-particle optics (8 atoms, 540 k-points, 270-point k-mesh for the optics, 113 bands, k·p interpolation between the k-points): 2.3 min on 4 vCPUs (Intel Xeon)."]}}